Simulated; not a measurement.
{"formula": "Fr2ZrSe3", "space_group": "Cmcm", "property": "electric field gradients and quadrupole couplings", "method": {"name": "r²SCAN+rVV10", "program": "dft", "known_error": "In our tests on 74 crystals, 83 quadrupole couplings of various elements lay typically 10% from the measured ones, and within 25% four times in five, though small ones can be far off."}, "notes": ["The gradients are for atoms at rest. Vzz is the tensor's principal value of largest size. A coupling is the size of eQVzz/h, for the isotope's tabulated quadrupole moment Q (Stone, IAEA, INDC(NDS)-0833, 2021). A site's number counts its element's sites in the structure's order.", "We haven't compared a gradient at Fr with measurement, so the known error doesn't cover it.", "The values leave out spin–orbit coupling.", "The remaining notes are on the crystal's structure and ground state.", "Nearly all the compounds of Fr from which the hull is built are copies of like elements' compounds, so a missing competing phase is likelier than usual.", "The gap in r²SCAN+rVV10 is typically 20 to 30% too narrow, by our tests."], "caution": "Some of these results are doubtful; see the notes after them.", "values": {"sites": {"Fr": {"Vzz_1e21_V_per_m2": -11.8, "asymmetry": 0.8}, "Zr": {"Vzz_1e21_V_per_m2": 3.59, "asymmetry": 0.78, "Vzz_axis": "along b (towards a neighbouring Se)", "isotope": "91Zr", "quadrupole_coupling_size_MHz": 15.3, "highest_NQR_line_MHz": 4.19}, "Se1": {"Vzz_1e21_V_per_m2": -3.45, "asymmetry": 0.11}, "Se2": {"Vzz_1e21_V_per_m2": -2.02, "asymmetry": 0.22}}}, "structure": {"cell": {"a": 13.278, "b": 9.661, "c": 7.142}, "sites": [["Fr", "8g", 0.1544, 0.1619, 0.25], ["Zr", "4c", 0, 0.5809, 0.25], ["Se", "4c", 0, 0.8384, 0.25], ["Se", "8e", 0.3643, 0, 0]], "relaxed_in": "r²SCAN+rVV10", "starting_structure": "a guess, made by putting other elements into another crystal's structure, with its cell estimated from like compounds, by learned potentials and a fit to DFT's volumes"}, "ground_state": {"method": "r²SCAN+rVV10", "program": "dft", "energy_above_hull_meV_per_atom": 0, "magnetic_order": "none"}, "notes_on_the_results": {"notes": ["Where the asymmetry is near 1, Vzz's sign and axis say little."]}, "run_times": {"this_property": ["r²SCAN+rVV10 single point with electric field gradients (12 atoms, 90 k-points): 70 s on 4 vCPUs (Intel Xeon)."]}}